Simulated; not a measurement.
{"formula": "Mg4Ag3Ga2", "space_group": "C2/m", "property": "plasma frequency and Fermi velocity", "method": {"name": "r²SCAN", "program": "The DFT code and BoltzTraP2 26.3.1", "known_error": "In our tests on 28 metals, its plasma frequencies missed the measured ones by 13% in the median and were mostly too high, most of all in the magnets Fe and FeSn, at 1.7 and 2.6 times the measured."}, "notes": ["BoltzTraP2 interpolated the bands from 2684 irreducible k-points. The sums over the Fermi surface are at 300 K, without spin–orbit coupling. The plasma frequency is Drude's, unscreened. All electrons are taken to have one mean free path λ, which isn't calculated. Correlations that make electrons heavier are left out."], "values": {"plasma_frequency_eV": 6.21, "rms_fermi_velocity_1e5_m_per_s": 10.3, "resistivity_times_mean_free_path_1e-16_ohm_m2": 13.8, "lowest_plasma_frequency_eV": 5.51, "highest_plasma_frequency_eV": 6.6, "resistivity_times_mean_free_path_along_best_axis_1e-16_ohm_m2": 12.3, "resistivity_times_mean_free_path_along_worst_axis_1e-16_ohm_m2": 17.5}, "structure": {"cell": {"a": 8.891, "b": 4.342, "c": 8.602, "beta": 101.87}, "sites": [["Mg", "4i", 0.0169, 0, 0.3312], ["Mg", "4i", 0.34, 0, 0.1108], ["Ag", "2a", 0, 0, 0], ["Ag", "4i", 0.3394, 0, 0.4487], ["Ga", "4i", 0.3154, 0, 0.7681]], "relaxed_in": "r²SCAN", "starting_structure": "a calculated one from the Alexandria database"}, "ground_state": {"method": "r²SCAN", "program": "dft", "energy_above_hull_meV_per_atom": 59, "magnetic_order": "none"}, "notes_on_the_results": {"notes": ["The plasma frequency is 6.60 eV along [10−1], 6.45 along b and 5.51 at 2° from [101], with a root mean square of 6.21. On their own k-mesh, these sums have 0.25 states per eV and atom at the Fermi level.", "The resistivity times λ is 12.3 × 10⁻¹⁶ Ω m² at 3° from [10−1], 12.8 along b and 17.5 at 5° from [101], with a harmonic mean of 13.8."]}, "run_times": {"this_property": ["r²SCAN single point with band energies, 8 runs (9 atoms, 300 k-points): from 9 s (bands at 148 k-points) to 30 s (bands at 1,342 k-points) on 16 vCPUs (AMD EPYC), summing to 2.3 min.", "BoltzTraP2, band interpolation and Boltzmann transport, 4 runs (9 atoms, 7 bands): from 13 s (352 irreducible k-points) to 39 s (2,684 irreducible k-points) on 4 vCPUs (Intel Xeon), summing to 80 s.", "Together these used 42 vCPU-minutes."]}}